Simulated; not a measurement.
{"formula": "Co2Ta2O7", "space_group": "C2/m", "property": "Bader charges", "method": {"name": "r²SCAN+U (U = 2.3 eV on Co), with Bader's analysis of the density", "program": "our DFT code", "known_error": "In our tests on over 100 crystals, our DFT code's and VASP's mean charges of an element differed by 0.01 e in the median, and by about 0.3 e at most, in perchlorates, where our DFT code's match a calculation with all the electrons."}, "notes": ["Sites are numbered by element in the order of the structure's list, and are given only where an element's atoms differ by 0.05 e or more.", "A Bader charge is not an oxidation state: in a salt it's usually smaller, and in an alloy it also counts how the atoms share the space.", "Our own script averages the atoms' charges, and gives any maximum of the density on a bond between two like atoms of a non-metal or metalloid to those atoms.", "The values leave out spin–orbit coupling.", "The remaining notes are on the crystal's structure and ground state.", "In our tests on oxides, the gap in r²SCAN with a U missed measured ones by 0.5 eV on average, and was about as often too wide as too narrow.", "r²SCAN+U can choose the wrong magnetic order, or give one to a crystal that really has none."], "structure": {"cell": {"a": 6.596, "b": 8.561, "c": 5.31, "beta": 100.41}, "sites": [["Co", "4g", 0, 0.3097, 0], ["Ta", "4i", 0.2579, 0, 0.3972], ["O", "2c", 0, 0, 0.5], ["O", "4i", 0.4403, 0, 0.7265], ["O", "8j", 0.2265, 0.1825, 0.2106]], "relaxed_in": "r²SCAN+U (U = 2.3 eV on Co)", "starting_structure": "a guess, made by putting other elements into a known structure and scaling its cell"}, "values": {"mean_charges_e": {"Co": 1.46, "Ta": 2.93, "O": -1.25}, "charges_of_unlike_sites_e": {"O1": -1.22, "O2": -1.32, "O3": -1.23}, "mean_basin_volumes_Å3": {"Co": 10.4, "Ta": 10.5, "O": 15.1}}, "ground_state": {"method": "r²SCAN+U", "program": "our DFT code", "energy_above_hull_meV_per_atom": 107, "magnetic_order": "antiferromagnetic"}, "run_times": {"this_property": ["Our DFT code, r²SCAN+U single point with Bader charges (22 atoms, 144 k-points, spin-polarised): 34 s on 16 vCPUs (AMD EPYC)."]}}